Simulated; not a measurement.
{"material": "amorphous Ti₀.₈Hf₀.₂O₂ on InP", "family": "amorphous insulators on silicon, germanium and other cubic channels", "design": {"channel": "InP", "host": "Ti", "guest": "Hf", "share": 0.2, "nitrogen": 0}, "what": "one periodic stack of amorphous Ti₀.₈Hf₀.₂O₂ and InP(001), with two interfaces", "formula": "Hf10In48Ti40O112P40", "method": "A stack is periodic, with two abrupt interfaces on InP(001), and has no native oxide, interlayer, hydrogen or fixed charge. Both of the channel's faces end in In. The insulator has just enough extra anions to take the electrons of the faces' cut bonds. The insulator was melted and quenched between the faces by the learned potential PET-MAD, with every mass set to 25 u, under restraints that keep the channel whole, its back bonds free of anions, the anions apart and the film unpolarised. Then r²SCAN relaxed it for up to about eight steps at one k-point, with the channel's inner planes held, and lined up the two sides by the potentials at their atoms. The insulator's edges are medians over 6 cells of the glass alone, which PET-MAD quenched and r²SCAN relaxed. They are from PBE0 with 1/ε∞ of exact exchange, in one snapshot of PET-MAD's zero-point and 300 K vibrations. The channel's edges are HSE06's at r²SCAN's lattice, with the valence edge raised as spin–orbit coupling raises r²SCAN's. The code is our DFT code, but for the channel's lattice and spin–orbit shift and the glass's ε∞, which are VASP's.", "check_against_measurements": {"summary": "This method failed its check, against internal photoemission from one group on 12 channels and photoemission from seven groups on silicon. Between channels, a change in the insulator's conduction edge over the channel's valence edge was 0.68 eV off (root mean square), where 0.5 was allowed and predicting no change gives 0.70. A change of insulator was 0.69 eV off for electrons, against 0.64, and 0.87 for holes, against 0.92. Without silica, both were about twice as far off as predicting no change. Against internal photoemission, the conduction edges of insulators other than silica lay 0.5 eV too low on silicon, on average, and 0.5 eV too high on germanium. Barriers for holes were 0.7 eV too high on average, and Al₂O₃'s and HfO₂'s on silicon 0.9 to 2.3 eV too high. Nine of the alloy channels weren't compared, SiGe among them. The channel's gap, which the barrier for electrons subtracts, is unchecked, as are the density, the permittivity and the bonds.", "properties": {}}, "caveats": ["The potential feels no long-range field, and it sets where the ions near the interface end up, and so the interface's dipole. Melting eight pairs again in r²SCAN moved their mean barriers by up to 0.7 eV, and the standard errors leave that out.", "A stack has a gap if r²SCAN gives it over 0.3 eV at its one k-point. The others are averaged in, and the mean is unsound if they are the majority.", "By our own rule, a cell is partly crystallised if its cations' strongest Bragg peak is over half a perfect crystal's. Glassy ones have 0.15 to 0.4 of it, and some lie between.", "The hybrid's gaps of these glasses can miss those of real films by about 2 eV either way. Silica's is 9.9 eV against a measured 8.9 (Afanas'ev and Stesmans, 2000)."], "this_stack": {"electron_barrier_ev": 1.266, "hole_barrier_ev": 2.211, "r2scan_gap_at_one_k_point_ev": 1.748}, "mean_of_all_stacks": {"electron_barrier_ev": 1.375, "hole_barrier_ev": 2.102, "percent_with_a_gap": 100.0}, "partly_crystallised": false, "strongest_bragg_peak_of_the_cations": 0.335, "mean_atom_of_the_channel_faces": {"bonds_to_insulator_anions": 2.5, "bonds_to_insulator_cations": 0.188, "bonds_along_the_face": 0.0, "share_with_under_four_bonds": 0.0}, "largest_force_left_ev_angstrom": 0.052, "quench_ps": 13.8, "structure_from_learned_potential": {"lattice_angstrom": [[11.81, 0.0, 0.0], [0.0, 11.81, 0.0], [0.0, 0.0, 32.647]], "sites_fractional": [["In", 0.9589, 0.9989, 0.4635], ["In", 0.282, 0.2801, 0.4534], ["In", 0.9914, 0.4928, 0.4446], ["In", 0.2302, 0.7253, 0.4515], ["In", 0.4871, 0.976, 0.4529], ["In", 0.7591, 0.2803, 0.4612], ["In", 0.4972, 0.5031, 0.4504], ["In", 0.7572, 0.7469, 0.448], ["P", 0.1268, 0.3656, 0.4041], ["P", 0.3764, 0.1219, 0.4088], ["P", 0.1154, 0.8821, 0.4154], ["P", 0.3731, 0.6277, 0.4049], ["P", 0.6199, 0.3664, 0.4083], ["P", 0.8682, 0.1369, 0.4133], ["P", 0.6303, 0.878, 0.4074], ["P", 0.8795, 0.6284, 0.4013], ["In", 0.9973, 0.2454, 0.3616], ["In", 0.2449, 0.9975, 0.3647], ["In", 0.0083, 0.7583, 0.362], ["In", 0.248, 0.4993, 0.3612], ["In", 0.4987, 0.2441, 0.3618], ["In", 0.7523, 0.007, 0.3631], ["In", 0.5022, 0.7517, 0.3619], ["In", 0.7445, 0.4967, 0.3629], ["P", 0.125, 0.125, 0.3165], ["P", 0.375, 0.375, 0.3165], ["P", 0.125, 0.625, 0.3165], ["P", 0.375, 0.875, 0.3165], ["P", 0.625, 0.125, 0.3165], ["P", 0.875, 0.375, 0.3165], ["P", 0.625, 0.625, 0.3165], ["P", 0.875, 0.875, 0.3165], ["In", 0.0, 0.0, 0.2713], ["In", 0.25, 0.25, 0.2713], ["In", 0.0, 0.5, 0.2713], ["In", 0.25, 0.75, 0.2713], ["In", 0.5, 0.0, 0.2713], ["In", 0.75, 0.25, 0.2713], ["In", 0.5, 0.5, 0.2713], ["In", 0.75, 0.75, 0.2713], ["P", 0.125, 0.375, 0.2261], ["P", 0.375, 0.125, 0.2261], ["P", 0.125, 0.875, 0.2261], ["P", 0.375, 0.625, 0.2261], ["P", 0.625, 0.375, 0.2261], ["P", 0.875, 0.125, 0.2261], ["P", 0.625, 0.875, 0.2261], ["P", 0.875, 0.625, 0.2261], ["In", 0.0, 0.25, 0.1809], ["In", 0.25, 0.0, 0.1809], ["In", 0.0, 0.75, 0.1809], ["In", 0.25, 0.5, 0.1809], ["In", 0.5, 0.25, 0.1809], ["In", 0.75, 0.0, 0.1809], ["In", 0.5, 0.75, 0.1809], ["In", 0.75, 0.5, 0.1809], ["P", 0.125, 0.125, 0.1357], ["P", 0.375, 0.375, 0.1357], ["P", 0.125, 0.625, 0.1357], ["P", 0.375, 0.875, 0.1357], ["P", 0.625, 0.125, 0.1357], ["P", 0.875, 0.375, 0.1357], ["P", 0.625, 0.625, 0.1357], ["P", 0.875, 0.875, 0.1357], ["In", 0.9975, 0.0029, 0.0899], ["In", 0.2411, 0.2582, 0.089], ["In", 0.0048, 0.4998, 0.0893], ["In", 0.247, 0.7527, 0.0891], ["In", 0.501, 0.0008, 0.0899], ["In", 0.7472, 0.2495, 0.0892], ["In", 0.4959, 0.5079, 0.0903], ["In", 0.7567, 0.7405, 0.0895], ["P", 0.1278, 0.3873, 0.0393], ["P", 0.3725, 0.1315, 0.0468], ["P", 0.1236, 0.8823, 0.0435], ["P", 0.3735, 0.6316, 0.0425], ["P", 0.6251, 0.3855, 0.0462], ["P", 0.8726, 0.123, 0.0427], ["P", 0.6261, 0.8669, 0.0474], ["P", 0.8872, 0.6234, 0.0427], ["In", 0.9848, 0.2671, 0.9991], ["In", 0.2384, 0.0223, 0.0007], ["In", 0.0118, 0.7549, 0.9951], ["In", 0.262, 0.5135, 0.9901], ["In", 0.4737, 0.2822, 0.0072], ["In", 0.7623, 0.9743, 0.0018], ["In", 0.4841, 0.7761, 1.0], ["In", 0.7646, 0.4888, 0.999], ["O", 0.3368, 0.5081, 0.5625], ["Ti", 0.9584, 0.6495, 0.8561], ["O", 0.8357, 0.349, 0.9717], ["Ti", 0.5465, 0.2814, 0.8189], ["O", 0.3493, 0.1723, 0.646], ["O", 0.189, 0.562, 0.7626], ["O", 0.6786, 0.3587, 0.811], ["O", 0.8754, 0.2463, 0.8557], ["O", 0.3536, 0.9342, 0.5445], ["O", 0.5012, 0.5082, 0.9016], ["O", 0.5329, 0.2681, 0.8722], ["O", 0.2955, 0.7543, 0.7836], ["O", 0.7703, 0.6878, 0.5127], ["O", 0.7578, 0.4064, 0.6335], ["Ti", 0.4361, 0.3787, 0.7032], ["O", 0.5214, 0.1013, 0.5835], ["Ti", 0.7772, 0.7299, 0.9366], ["Hf", 0.8378, 0.5637, 0.6084], ["O", 0.7012, 0.9352, 0.8154], ["O", 0.4688, 0.7659, 0.7437], ["O", 0.6008, 0.3364, 0.5883], ["Hf", 0.2196, 0.5044, 0.5145], ["O", 0.4228, 0.0178, 0.7206], ["O", 0.6824, 0.6088, 0.6269], ["Ti", 0.8208, 0.8376, 0.5382], ["O", 0.1531, 0.1026, 0.6699], ["Ti", 0.4495, 0.3687, 0.9134], ["Ti", 0.4799, 0.4281, 0.5572], ["O", 0.6608, 0.6974, 0.7105], ["O", 0.9295, 0.345, 0.7882], ["Ti", 0.3033, 0.0442, 0.6797], ["O", 0.8371, 0.7743, 0.7342], ["O", 0.5257, 0.0692, 0.5055], ["O", 0.5211, 0.2429, 0.9479], ["O", 0.4754, 0.0151, 0.9041], ["O", 0.0788, 0.6965, 0.7188], ["Ti", 0.0984, 0.1391, 0.9246], ["Ti", 0.2428, 0.2799, 0.844], ["Ti", 0.0924, 0.4296, 0.6018], ["O", 0.6759, 0.9582, 0.7269], ["Ti", 0.4693, 0.2256, 0.6112], ["O", 0.3062, 0.5891, 0.9283], ["O", 0.9389, 0.4234, 0.6032], ["O", 0.881, 0.6566, 0.9055], ["Ti", 0.5878, 0.1154, 0.9259], ["O", 0.1226, 0.1502, 0.9817], ["Ti", 0.7243, 0.5423, 0.5032], ["O", 0.4399, 0.8265, 0.4828], ["O", 0.2364, 0.03, 0.9324], ["O", 0.8658, 0.7245, 0.5829], ["O", 0.3809, 0.393, 0.9691], ["O", 0.2492, 0.8848, 0.7071], ["O", 0.9179, 0.9283, 0.5754], ["O", 0.0424, 0.078, 0.5116], ["O", 0.5706, 0.479, 0.5151], ["O", 0.2697, 0.3684, 0.7277], ["O", 0.9254, 0.5086, 0.8354], ["Ti", 0.0464, 0.9035, 0.8899], ["O", 0.8781, 0.8515, 0.4838], ["O", 0.5781, 0.6079, 0.7764], ["O", 0.1507, 0.2097, 0.8786], ["O", 0.7705, 0.4883, 0.556], ["O", 0.1324, 0.6347, 0.9716], ["Ti", 0.3821, 0.1327, 0.7625], ["O", 0.1153, 0.8879, 0.7798], ["O", 0.8221, 0.0527, 0.5142], ["O", 0.709, 0.8212, 0.8967], ["O", 0.1659, 0.9465, 0.8582], ["Ti", 0.4401, 0.6757, 0.8002], ["Ti", 0.8338, 0.2776, 0.9141], ["O", 0.4569, 0.2526, 0.7338], ["O", 0.6902, 0.9044, 0.5477], ["O", 0.0638, 0.4288, 0.7207], ["Ti", 0.7751, 0.8366, 0.8483], ["Ti", 0.4389, 0.6555, 0.9017], ["O", 0.1697, 0.389, 0.8089], ["O", 0.3428, 0.4537, 0.6636], ["O", 0.3981, 0.5291, 0.7374], ["Hf", 0.7389, 0.6517, 0.7654], ["O", 0.2903, 0.7387, 0.6011], ["Ti", 0.2336, 0.8075, 0.6476], ["Ti", 0.9392, 0.1881, 0.7833], ["O", 0.6281, 0.0374, 0.9692], ["O", 0.2934, 0.1476, 0.5008], ["O", 0.1581, 0.3393, 0.4988], ["Ti", 0.9226, 0.1028, 0.5567], ["Ti", 0.3071, 0.4558, 0.7831], ["Hf", 0.1331, 0.2561, 0.7093], ["O", 0.2873, 0.6817, 0.5113], ["O", 0.2839, 0.1548, 0.8137], ["O", 0.0315, 0.6646, 0.8006], ["O", 0.5506, 0.1327, 0.7936], ["O", 0.9935, 0.0294, 0.9112], ["O", 0.1246, 0.31, 0.6518], ["Ti", 0.1742, 0.1802, 0.6206], ["O", 0.7972, 0.1223, 0.7771], ["Ti", 0.6738, 0.0396, 0.7757], ["Ti", 0.9376, 0.8298, 0.6197], ["O", 0.9153, 0.6476, 0.6561], ["Ti", 0.3552, 0.9345, 0.9222], ["O", 0.9937, 0.1932, 0.7327], ["O", 0.0867, 0.8191, 0.9344], ["Hf", 0.6681, 0.0803, 0.5419], ["Ti", 0.6109, 0.4384, 0.6389], ["Ti", 0.7233, 0.8483, 0.6923], ["Ti", 0.3856, 0.0802, 0.5423], ["Ti", 0.3922, 0.7867, 0.5333], ["O", 0.1002, 0.6473, 0.8775], ["Hf", 0.1506, 0.1962, 0.5332], ["O", 0.5688, 0.4838, 0.6947], ["O", 0.9335, 0.835, 0.8579], ["O", 0.084, 0.826, 0.6343], ["O", 0.9857, 0.247, 0.933], ["O", 0.3744, 0.9041, 0.9773], ["Ti", 0.5762, 0.7211, 0.6192], ["Ti", 0.177, 0.0117, 0.8083], ["Ti", 0.8196, 0.3761, 0.837], ["O", 0.7797, 0.4058, 0.8904], ["Ti", 0.1416, 0.74, 0.771], ["O", 0.4061, 0.2894, 0.5661], ["Ti", 0.933, 0.6715, 0.7097], ["O", 0.5218, 0.3116, 0.6577], ["O", 0.7805, 0.1442, 0.5864], ["O", 0.2703, 0.6725, 0.6769], ["O", 0.1725, 0.31, 0.5797], ["O", 0.1622, 0.5327, 0.6358], ["Ti", 0.5133, 0.6317, 0.7136], ["O", 0.1014, 0.5172, 0.5561], ["O", 0.7079, 0.6244, 0.965], ["O", 0.3593, 0.5572, 0.8195], ["O", 0.7323, 0.1637, 0.9131], ["O", 0.2639, 0.1186, 0.5756], ["O", 0.6476, 0.6001, 0.4566], ["O", 0.3231, 0.3493, 0.8849], ["O", 0.3094, 0.7894, 0.9026], ["O", 0.8506, 0.8338, 0.972], ["O", 0.703, 0.2499, 0.5204], ["O", 0.1283, 0.5818, 0.4691], ["O", 0.6327, 0.8422, 0.6461], ["Hf", 0.0299, 0.4859, 0.7796], ["O", 0.9302, 0.2551, 0.5453], ["O", 0.8332, 0.4448, 0.4758], ["O", 0.4826, 0.7214, 0.849], ["Hf", 0.7897, 0.3189, 0.5737], ["O", 0.5072, 0.7391, 0.5692], ["O", 0.3131, 0.9434, 0.6392], ["Hf", 0.3375, 0.584, 0.621], ["O", 0.252, 0.1447, 0.7339], ["O", 0.8519, 0.8794, 0.6621], ["Ti", 0.1882, 0.691, 0.9204], ["O", 0.5011, 0.5163, 0.6051], ["O", 0.3596, 0.4237, 0.4808], ["O", 0.054, 0.1054, 0.8058], ["O", 0.5105, 0.7287, 0.94], ["Hf", 0.2074, 0.5204, 0.6991], ["O", 0.0547, 0.124, 0.5911], ["O", 0.4735, 0.6729, 0.6584], ["O", 0.4006, 0.3393, 0.8052], ["O", 0.8753, 0.56, 0.7466], ["O", 0.7816, 0.7014, 0.8217], ["Ti", 0.3567, 0.8777, 0.7453], ["O", 0.3329, 0.9765, 0.7876]]}, "structure_after_r2scan": {"lattice_angstrom": [[11.81, 0.0, 0.0], [0.0, 11.81, 0.0], [0.0, 0.0, 32.647]], "sites_fractional": [["In", 0.9571, 0.9966, 0.4646], ["In", 0.2855, 0.2764, 0.4531], ["In", 0.9922, 0.4909, 0.445], ["In", 0.2267, 0.7229, 0.4512], ["In", 0.4947, 0.9725, 0.4528], ["In", 0.7573, 0.2805, 0.4609], ["In", 0.4991, 0.505, 0.4507], ["In", 0.757, 0.744, 0.4491], ["P", 0.1283, 0.3644, 0.4049], ["P", 0.3787, 0.1182, 0.4094], ["P", 0.1143, 0.8822, 0.4161], ["P", 0.3732, 0.6289, 0.4052], ["P", 0.619, 0.3668, 0.4083], ["P", 0.8692, 0.1368, 0.4139], ["P", 0.6351, 0.8763, 0.4067], ["P", 0.8801, 0.6271, 0.402], ["In", 0.9978, 0.2456, 0.3619], ["In", 0.2447, 0.997, 0.3649], ["In", 0.0079, 0.7577, 0.3623], ["In", 0.2482, 0.4994, 0.3615], ["In", 0.4984, 0.2433, 0.3618], ["In", 0.7547, 0.0085, 0.3629], ["In", 0.5025, 0.7522, 0.3619], ["In", 0.7448, 0.4963, 0.363], ["P", 0.125, 0.125, 0.3165], ["P", 0.375, 0.375, 0.3165], ["P", 0.125, 0.625, 0.3165], ["P", 0.375, 0.875, 0.3165], ["P", 0.625, 0.125, 0.3165], ["P", 0.875, 0.375, 0.3165], ["P", 0.625, 0.625, 0.3165], ["P", 0.875, 0.875, 0.3165], ["In", 0.0, 0.0, 0.2713], ["In", 0.25, 0.25, 0.2713], ["In", 0.0, 0.5, 0.2713], ["In", 0.25, 0.75, 0.2713], ["In", 0.5, 0.0, 0.2713], ["In", 0.75, 0.25, 0.2713], ["In", 0.5, 0.5, 0.2713], ["In", 0.75, 0.75, 0.2713], ["P", 0.125, 0.375, 0.2261], ["P", 0.375, 0.125, 0.2261], ["P", 0.125, 0.875, 0.2261], ["P", 0.375, 0.625, 0.2261], ["P", 0.625, 0.375, 0.2261], ["P", 0.875, 0.125, 0.2261], ["P", 0.625, 0.875, 0.2261], ["P", 0.875, 0.625, 0.2261], ["In", 0.0, 0.25, 0.1809], ["In", 0.25, 0.0, 0.1809], ["In", 0.0, 0.75, 0.1809], ["In", 0.25, 0.5, 0.1809], ["In", 0.5, 0.25, 0.1809], ["In", 0.75, 0.0, 0.1809], ["In", 0.5, 0.75, 0.1809], ["In", 0.75, 0.5, 0.1809], ["P", 0.125, 0.125, 0.1357], ["P", 0.375, 0.375, 0.1357], ["P", 0.125, 0.625, 0.1357], ["P", 0.375, 0.875, 0.1357], ["P", 0.625, 0.125, 0.1357], ["P", 0.875, 0.375, 0.1357], ["P", 0.625, 0.625, 0.1357], ["P", 0.875, 0.875, 0.1357], ["In", 0.9981, 0.0022, 0.0901], ["In", 0.2428, 0.256, 0.0892], ["In", 0.0052, 0.499, 0.0894], ["In", 0.2479, 0.7513, 0.0892], ["In", 0.5019, 0.9997, 0.0903], ["In", 0.7476, 0.2487, 0.0893], ["In", 0.4973, 0.5059, 0.0905], ["In", 0.7573, 0.7395, 0.0899], ["P", 0.1283, 0.385, 0.0398], ["P", 0.373, 0.1286, 0.0467], ["P", 0.123, 0.88, 0.0438], ["P", 0.3742, 0.629, 0.0428], ["P", 0.6242, 0.3827, 0.0456], ["P", 0.8726, 0.1219, 0.0428], ["P", 0.6261, 0.8648, 0.0477], ["P", 0.8859, 0.6215, 0.0428], ["In", 0.9847, 0.2657, 0.9995], ["In", 0.2379, 0.0194, 0.0012], ["In", 0.0108, 0.7524, 0.9959], ["In", 0.2609, 0.5103, 0.991], ["In", 0.4723, 0.2792, 0.0067], ["In", 0.7631, 0.9717, 0.0028], ["In", 0.4847, 0.7729, 0.0004], ["In", 0.7628, 0.4876, 0.9989], ["O", 0.341, 0.5092, 0.562], ["Ti", 0.9597, 0.6497, 0.8569], ["O", 0.8353, 0.3479, 0.9715], ["Ti", 0.5472, 0.2859, 0.8187], ["O", 0.3496, 0.1681, 0.6461], ["O", 0.1842, 0.566, 0.7579], ["O", 0.6815, 0.3603, 0.8115], ["O", 0.8811, 0.2492, 0.8568], ["O", 0.3543, 0.9255, 0.5417], ["O", 0.5003, 0.5078, 0.9028], ["O", 0.5307, 0.2733, 0.8715], ["O", 0.2982, 0.7558, 0.7835], ["O", 0.7703, 0.686, 0.5146], ["O", 0.7597, 0.4006, 0.634], ["Ti", 0.4385, 0.3773, 0.704], ["O", 0.5219, 0.0987, 0.583], ["Ti", 0.7777, 0.7284, 0.9374], ["Hf", 0.8408, 0.557, 0.6113], ["O", 0.7027, 0.9358, 0.8175], ["O", 0.4709, 0.7657, 0.7425], ["O", 0.6023, 0.3327, 0.5887], ["Hf", 0.2254, 0.5006, 0.5136], ["O", 0.4244, 0.0169, 0.721], ["O", 0.6846, 0.6038, 0.6288], ["Ti", 0.8205, 0.8334, 0.5393], ["O", 0.1558, 0.0997, 0.671], ["Ti", 0.4473, 0.3688, 0.9135], ["Ti", 0.4833, 0.4262, 0.5578], ["O", 0.6672, 0.6931, 0.7113], ["O", 0.9311, 0.3466, 0.7875], ["Ti", 0.3047, 0.0388, 0.6804], ["O", 0.8238, 0.7873, 0.7435], ["O", 0.5294, 0.0658, 0.5056], ["O", 0.5207, 0.2415, 0.9473], ["O", 0.4752, 0.0133, 0.9056], ["O", 0.0674, 0.7281, 0.7202], ["Ti", 0.0994, 0.1385, 0.9258], ["Ti", 0.2409, 0.2816, 0.8443], ["Ti", 0.0948, 0.4231, 0.6006], ["O", 0.6719, 0.9634, 0.7293], ["Ti", 0.4697, 0.2227, 0.6112], ["O", 0.307, 0.5886, 0.9302], ["O", 0.9413, 0.4172, 0.604], ["O", 0.882, 0.6556, 0.9065], ["Ti", 0.5885, 0.1133, 0.9268], ["O", 0.1231, 0.1496, 0.9824], ["Ti", 0.727, 0.5394, 0.5048], ["O", 0.4649, 0.8194, 0.4847], ["O", 0.2365, 0.0276, 0.9333], ["O", 0.8694, 0.7167, 0.5842], ["O", 0.3779, 0.3887, 0.9687], ["O", 0.252, 0.8839, 0.7076], ["O", 0.9115, 0.923, 0.5798], ["O", 0.0443, 0.0722, 0.5129], ["O", 0.5744, 0.4746, 0.5157], ["O", 0.2724, 0.3676, 0.7278], ["O", 0.9243, 0.5111, 0.8338], ["Ti", 0.0495, 0.9036, 0.8911], ["O", 0.8777, 0.8481, 0.4851], ["O", 0.5797, 0.6104, 0.7767], ["O", 0.1527, 0.2099, 0.8797], ["O", 0.7739, 0.4851, 0.5572], ["O", 0.1314, 0.632, 0.9727], ["Ti", 0.3857, 0.1302, 0.7633], ["O", 0.1213, 0.8936, 0.7816], ["O", 0.8263, 0.0471, 0.5162], ["O", 0.7117, 0.8232, 0.898], ["O", 0.1685, 0.95, 0.8596], ["Ti", 0.4403, 0.6754, 0.8007], ["Ti", 0.8342, 0.2776, 0.9146], ["O", 0.459, 0.2507, 0.7342], ["O", 0.6901, 0.9011, 0.5484], ["O", 0.0647, 0.4207, 0.7203], ["Ti", 0.7784, 0.8367, 0.8498], ["Ti", 0.4371, 0.6553, 0.9025], ["O", 0.1703, 0.3915, 0.8079], ["O", 0.3465, 0.4522, 0.6638], ["O", 0.4027, 0.5283, 0.7381], ["Hf", 0.746, 0.6516, 0.7677], ["O", 0.2923, 0.7368, 0.6023], ["Ti", 0.2349, 0.8035, 0.648], ["Ti", 0.9432, 0.1904, 0.7838], ["O", 0.6294, 0.0384, 0.9704], ["O", 0.2976, 0.1405, 0.5007], ["O", 0.1653, 0.3326, 0.4996], ["Ti", 0.9265, 0.0985, 0.5587], ["Ti", 0.3045, 0.4567, 0.7827], ["Hf", 0.1348, 0.2513, 0.7102], ["O", 0.2954, 0.6799, 0.5097], ["O", 0.2919, 0.1577, 0.8151], ["O", 0.0374, 0.6685, 0.8024], ["O", 0.5527, 0.1353, 0.7943], ["O", 0.9942, 0.0278, 0.9128], ["O", 0.1332, 0.307, 0.6529], ["Ti", 0.1803, 0.1754, 0.6211], ["O", 0.8008, 0.124, 0.7798], ["Ti", 0.6767, 0.0422, 0.7784], ["Ti", 0.9385, 0.8186, 0.6208], ["O", 0.9276, 0.6348, 0.6571], ["Ti", 0.3553, 0.9315, 0.9233], ["O", 0.9941, 0.1892, 0.7329], ["O", 0.0882, 0.8181, 0.9355], ["Hf", 0.6712, 0.0772, 0.5428], ["Ti", 0.6123, 0.4335, 0.6395], ["Ti", 0.7182, 0.8456, 0.6979], ["Ti", 0.3888, 0.0713, 0.5413], ["Ti", 0.4034, 0.7803, 0.5321], ["O", 0.0996, 0.6408, 0.8794], ["Hf", 0.1556, 0.1887, 0.5333], ["O", 0.5719, 0.48, 0.6954], ["O", 0.9374, 0.8344, 0.8587], ["O", 0.0853, 0.8205, 0.6326], ["O", 0.9857, 0.2455, 0.9335], ["O", 0.3738, 0.9006, 0.9781], ["Ti", 0.5804, 0.7195, 0.6221], ["Ti", 0.1833, 0.0161, 0.81], ["Ti", 0.8223, 0.3777, 0.8381], ["O", 0.7811, 0.4074, 0.8909], ["Ti", 0.1417, 0.7451, 0.7716], ["O", 0.4053, 0.2904, 0.5675], ["Ti", 0.9265, 0.7049, 0.707], ["O", 0.5218, 0.308, 0.6581], ["O", 0.7818, 0.141, 0.5875], ["O", 0.2637, 0.6677, 0.6771], ["O", 0.1741, 0.3011, 0.5803], ["O", 0.1678, 0.5276, 0.633], ["Ti", 0.5169, 0.6261, 0.7158], ["O", 0.1038, 0.5067, 0.5545], ["O", 0.7048, 0.6243, 0.9654], ["O", 0.3536, 0.5608, 0.819], ["O", 0.7316, 0.1643, 0.9125], ["O", 0.2694, 0.1123, 0.5757], ["O", 0.6482, 0.6003, 0.4588], ["O", 0.3211, 0.3552, 0.8837], ["O", 0.3074, 0.7868, 0.9033], ["O", 0.8506, 0.8312, 0.9728], ["O", 0.7068, 0.2454, 0.5209], ["O", 0.1296, 0.5796, 0.47], ["O", 0.6409, 0.8414, 0.6486], ["Hf", 0.0264, 0.4905, 0.7767], ["O", 0.9346, 0.25, 0.5472], ["O", 0.834, 0.443, 0.4766], ["O", 0.4819, 0.7199, 0.8498], ["Hf", 0.7929, 0.3152, 0.5743], ["O", 0.51, 0.7334, 0.5726], ["O", 0.3155, 0.9399, 0.6394], ["Hf", 0.3409, 0.5825, 0.6208], ["O", 0.2534, 0.1427, 0.7359], ["O", 0.8645, 0.8408, 0.6716], ["Ti", 0.187, 0.688, 0.922], ["O", 0.5034, 0.5118, 0.6059], ["O", 0.363, 0.4209, 0.4805], ["O", 0.0628, 0.1142, 0.8068], ["O", 0.5104, 0.7299, 0.9397], ["Hf", 0.2047, 0.5107, 0.6963], ["O", 0.06, 0.1157, 0.592], ["O", 0.4749, 0.6707, 0.6599], ["O", 0.4038, 0.3469, 0.804], ["O", 0.8862, 0.5763, 0.745], ["O", 0.7836, 0.6988, 0.825], ["Ti", 0.3593, 0.8762, 0.7461], ["O", 0.3378, 0.977, 0.7889]]}, "definitions": "The barrier for holes is the channel's valence edge less the insulator's, and that for electrons is the insulator's conduction edge less the channel's. By our own rule, the glass's valence edge passes over one filled level for every 20 anions, which in oxides usually puts it 0.2 to 0.7 eV under the highest, and with nitrogen can put it further. Its conduction edge passes over up to as many empty levels that are spread over fewer than ten atoms.", "run_times": ["r²SCAN and HSE06 on the channel's crystal in our DFT code (8 atoms): 28 s on 16 vCPUs (AMD EPYC).", "melt, quench and vibrations of the glass with PET-MAD, 6 runs (105 atoms): 1,801 to 2,863 s each on 4 vCPUs (AMD EPYC).", "r²SCAN relaxation of the glass in our DFT code, 6 runs (105 atoms): 238 to 705 s each on 16 vCPUs (AMD EPYC, Intel Xeon).", "levels of the glass in our DFT code, once with HSE06 and twice with dielectric-dependent PBE0, 6 runs (105 atoms): 349 to 1,155 s each on 16 vCPUs (AMD EPYC, Intel Xeon).", "melt and quench of the insulator on the channel with PET-MAD, 10 runs (250 atoms): 639 to 1,597 s each on 16 vCPUs (AMD EPYC, Intel Xeon).", "r²SCAN relaxation of the stack in our DFT code, 10 runs (250 atoms): 276 to 652 s each on 16 vCPUs (AMD EPYC, Intel Xeon)."]}